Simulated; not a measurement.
{"title": "On Cu(111) with an adatom, one Cu atom takes 1 Cl and then 1 PMe₃", "sort": "ligands on a metal's adatom", "process": "A model of a step in thermal atomic layer etching. Materials and reagents are varied systematically, so this pair needn't be a known or workable etch.", "surface": "Cu(111) with an adatom. The reacting atom is the added Cu. It starts with 3 Cu as neighbours.", "notation": "Each energy is that of its equation's right side less the left, so it's negative where energy is released. What isn't in square brackets is a gas. PMe₃ is trimethylphosphine.", "series": [{"series": "On a face-centred cubic metal's (111) face with an adatom, a metal atom takes 1 Cl and then 1 PMe₃", "what_changes": "the metal", "here": "Cu"}, {"series": "On Cu(111) with an adatom, one Cu atom takes 1 Cl and then 1 of a neutral base", "what_changes": "the ligand", "here": "PMe₃"}, {"series": "On Cu(111) with an adatom, one Cu atom takes 1 Cl and then one PMe₃ after another", "what_changes": "their number", "here": 1}], "method": {"slab": "The slab was cut from the crystal at r²SCAN+rVV10's lattice, with 3 atomic layers, of which the lowest is held at the bulk's places. One further atom sits where the crystal would go on. For this record DFT relaxed all but the 25 held atoms of the slab's 76 (Cu₇₆), in a periodic cell of 12.59 by 12.59 Å at 60° (1.37 nm²) that is 25 Å high.", "dft": "Plane-wave PAW DFT in our DFT code, with a cutoff of 570 eV (around which the plane waves fade out), a 3×3 mesh of k-points centred on Γ, Gaussian smearing of 0.1 eV and a dipole correction. Each gas is one molecule in a box, at the same cutoff. Structures were converged on r²SCAN+rVV10's own forces, to 0.03 eV/Å unless a doubt says otherwise, by our optimiser, in which a learned potential only chooses the next point. Each energy is then a single point with a search for lower electronic states, magnetic ones included. The values in rev-vdW-DF2 and RPBE are such single points on r²SCAN+rVV10's structures, and not those methods' own minima or saddles. RPBE has no dispersion term, so can put a state that dispersion binds, as it does a large adsorbed molecule, far too high.", "search": "Each changed surface was searched with the potential PET-MAD-S 1.6, learned from r²SCAN without spin, with D3(BJ) added, in 144 relaxations from random starts, short hot dynamics and ligands placed anew. The lowest forms were then annealed and ranked again by a second learned potential, for further starts. Only forms in which every ligand is whole and bonded to the reacting atom, and no other metal atom has moved by over 1.6 Å, were counted. Each ligand also had to be no more than 0.3 Å further from the adatom than from the terrace. Molecules' shapes and spins were searched with the learned potential OrbMol-v2. DFT relaxed the lowest one or few of each, and its own lowest is given. A lower form may exist.", "crystal": "The bulk crystal is Cu in the space group Fm-3m, relaxed in r²SCAN+rVV10, with a 22×22×22 mesh of k-points."}, "known_errors": ["This sort of step hasn't been checked against measurements on surfaces.", "A search with twice the effort and another seed led DFT to a form of one of the changed surfaces over 0.1 eV lower in 11 of 46 repeated cases (by up to 1.33 eV). Those repeats were made without any deeper search. On halides, slabs with 1.5 to 2.1 times the atoms changed 12 cases' energies by 0.076 eV on average (2.1% of their mean size), and by at most 0.22. VASP, on the same structures and where it found the same total moments, changed 26 cases' energies by 0.035 eV on average (1.3% of their mean size), and by at most 0.18. A finer k-mesh changed 24 cases' energies by 0.007 eV on average (0.2% of their mean size), and by at most 0.08.", "Molecules and crystals passed our check of the changes between like cases, against measured or tabulated enthalpies, which include the vibrations that these energies lack. r²SCAN+rVV10's mean errors, with their shares of the enthalpies' mean size, were 0.17 eV (5%) for 19 sublimations of halides, 0.10 eV (9%) for 13 gaseous dimers and adducts, 0.31 eV (33%) for 9 gas reactions that each exchange two to four F for Cl (half of it from InF₃ alone) and 0.33 eV (35%) for 4 reactions that form gaseous acetylacetonates. In the first two groups its values mostly lie above the enthalpies. On r²SCAN+rVV10's structures the four shares were 4, 8, 50 and 52% in HSE06-D3(BJ); 11, 10, 39 and 46% in rev-vdW-DF2; 43, 42, 41 and 53% in RPBE; 4, 5, 35 and 24% in ωB97M-V.", "Energies are electronic ones, extrapolated to no smearing, with no zero-point, thermal or entropy terms and no spin–orbit coupling. They hold for this slab and coverage, and the slab's size wasn't varied for this case.", "These are differences between minima. No barrier was calculated, nor any decomposition of the ligands, and each gas is the one written molecule, though some would condense or form larger ones."], "values": [{"quantity": "energy to take up the last ligand", "definition": "[the surface with 1 Cl on its Cu atom] + PMe₃ → [the surface with 1 Cl and 1 PMe₃ on its Cu atom]", "eV": {"r²SCAN+rVV10": -1.91, "rev-vdW-DF2": -1.69, "RPBE": -0.96}, "agreement": "The 2 methods with dispersion agree on the sign, and span 0.22 eV, or 12% of r²SCAN+rVV10's value. RPBE, without dispersion, has the same sign as r²SCAN+rVV10."}, {"quantity": "energy for the atom to leave with its ligands", "definition": "[the surface with 1 Cl and 1 PMe₃ on its Cu atom] → [the surface without its Cu atom] + CuCl(PMe₃)", "eV": {"r²SCAN+rVV10": 2.12, "rev-vdW-DF2": 1.66, "RPBE": 0.38}, "agreement": "The 2 methods with dispersion agree on the sign, and span 0.46 eV, or 22% of r²SCAN+rVV10's value. RPBE, without dispersion, has the same sign as r²SCAN+rVV10."}, {"quantity": "energy of the whole removal from this site", "definition": "[the starting surface] + HCl + PMe₃ → [the surface without its Cu atom] + CuCl(PMe₃) + 0.5 H₂", "eV": {"r²SCAN+rVV10": -1.18, "rev-vdW-DF2": -1.14, "RPBE": -1.27}, "agreement": "The 2 methods with dispersion agree on the sign, and span 0.04 eV, or 3% of r²SCAN+rVV10's value. RPBE, without dispersion, has the same sign as r²SCAN+rVV10."}, {"quantity": "energy of the whole removal from the bulk crystal", "definition": "[one Cu atom's share of the bulk crystal] + HCl + PMe₃ → CuCl(PMe₃) + 0.5 H₂", "eV": {"r²SCAN+rVV10": -0.21, "rev-vdW-DF2": -0.32, "RPBE": -0.55}, "agreement": "The 2 methods with dispersion agree on the sign, and span 0.11 eV, or 52% of r²SCAN+rVV10's value. RPBE, without dispersion, has the same sign as r²SCAN+rVV10."}], "states": {"about": "All of these are r²SCAN+rVV10's, unless a key names another method. An atom's number is its place in the cell, and a bonded neighbour is any atom within about 1.3 times the sum of the covalent radii. Where a molecule has no bound empty level, its LUMO is a state of its box. A d band's centre is taken from 10 eV below the Fermi level to 5 eV above. The dipole is the whole cell's, and is positive where its positive end is on top. Numbers differ from state to state. Positions are those of the reacting atom, its ligands and their bonded neighbours, or of the atoms around a vacancy, with the vacuum along +z.", "each": [{"state": "the starting surface", "formula": "Cu₇₆", "bonded_neighbours_Å": {"Cu76": "Cu64 2.35, Cu68 2.35, Cu63 2.36"}, "bonds_that_tie_it_to_the_surface_Å": {"Cu76": [2.35, 2.35, 2.36]}, "bader_charges_e": {"Cu76": 0.03}, "work_function_eV": 4.63, "d_band_centres_from_the_fermi_level_eV": {"Cu76": -1.97}, "dipole_e_Å": 0.21, "positions_Å": "Cu63 7.53 4.35 10.07; Cu64 10.09 4.35 10.07; Cu68 8.81 6.57 10.07; Cu76 8.82 5.09 11.90"}, {"state": "the surface with 1 Cl on its Cu atom", "formula": "Cu₇₆Cl", "other_starts_relaxed_by_dft_lie_higher_by_eV": [0.0, 0.0, 0.23], "bonded_neighbours_Å": {"Cu76": "Cl77 2.20, Cu68 2.34, Cu64 2.34, Cu63 2.44"}, "bonds_that_tie_it_to_the_surface_Å": {"Cu76": [2.34, 2.34, 2.44]}, "ligands'_bonds_to_metal_atoms_Å": ["Cl: Cl77–Cu69 2.38, Cl77–Cu76 2.20"], "rise_from_its_starting_place_Å": -0.04, "bader_charges_e": {"Cu76": 0.28, "Cl77": -0.56}, "work_function_eV": 4.91, "d_band_centres_from_the_fermi_level_eV": {"Cu76": -2.21}, "dipole_e_Å": -0.04}, {"state": "the surface with 1 Cl and 1 PMe₃ on its Cu atom", "formula": "Cu₇₆PC₃H₉Cl", "other_starts_relaxed_by_dft_lie_higher_by_eV": [0.0, 0.0, 0.02], "bonded_neighbours_Å": {"Cu76": "P78 2.20, Cl77 2.27, Cu64 2.44, Cu68 2.45, Cu63 2.46"}, "bonds_that_tie_it_to_the_surface_Å": {"Cu76": [2.44, 2.45, 2.46]}, "ligands'_bonds_to_metal_atoms_Å": ["Cl: Cl77–Cu69 2.34, Cl77–Cu76 2.27", "PMe₃: P78–Cu76 2.20"], "rise_from_its_starting_place_Å": 0.1, "bader_charges_e": {"Cu76": 0.28, "Cl77": -0.59, "P78": 1.8, "sum over the ligands": -0.34}, "work_function_eV": 3.81, "d_band_centres_from_the_fermi_level_eV": {"Cu76": -2.56}, "dipole_e_Å": 0.76, "positions_Å": "Cu63 7.54 4.35 10.10; Cu64 10.08 4.32 10.02; Cu68 8.78 6.57 10.02; Cu69 11.32 6.54 10.21; Cu76 8.90 5.14 12.00; Cl77 10.83 6.24 12.47; P78 7.63 4.37 13.62; C79 8.30 4.76 15.27; C80 5.93 5.02 13.70; C81 7.40 2.57 13.68; H82 8.40 5.84 15.37; H83 9.30 4.33 15.36; H84 7.66 4.37 16.06; H85 5.41 4.64 14.58; H86 5.95 6.11 13.72; H87 5.39 4.72 12.80; H88 6.87 2.25 12.78; H89 6.83 2.28 14.56; H90 8.37 2.07 13.68"}, {"state": "PMe₃", "formula": "PC₃H₉", "bader_charges_e": {"P1": 1.6}}, {"state": "the surface without its Cu atom", "formula": "Cu₇₅", "work_function_eV": 4.79, "dipole_e_Å": 0.0}, {"state": "CuCl(PMe₃)", "formula": "CuPC₃H₉Cl", "bonded_neighbours_Å": {"Cu1": "Cl2 2.06, P3 2.11"}, "bader_charges_e": {"Cu1": 0.37, "Cl2": -0.66, "P3": 1.81}, "homo_lumo_gap_eV": {"r²SCAN+rVV10": 4.77}, "positions_Å": "Cu1 7.51 7.83 9.11; Cl2 6.12 6.39 9.60; P3 8.92 9.31 8.60; C4 9.86 9.00 7.07; C5 8.24 10.98 8.34; C6 10.23 9.59 9.84; H7 10.56 9.81 6.88; H8 9.17 8.91 6.23; H9 10.41 8.06 7.16; H10 9.04 11.69 8.09; H11 7.74 11.31 9.24; H12 7.52 10.95 7.53; H13 9.79 9.90 10.78; H14 10.78 8.66 10.00; H15 10.93 10.36 9.50"}, {"state": "HCl", "formula": "HCl", "bonded_neighbours_Å": {"H1": "Cl2 1.28"}, "bader_charges_e": {"H1": 0.29, "Cl2": -0.29}}, {"state": "H₂", "formula": "H₂", "bonded_neighbours_Å": {"H1": "H2 0.74"}, "bader_charges_e": {"H1": 0.0, "H2": 0.0}}]}, "run_times": ["r²SCAN+rVV10 relaxation in our DFT code, with the learned potential PET-MAD choosing the steps, 10 runs (75 to 90 atoms): 190 to 588 s each on 16 vCPUs (AMD EPYC, Intel Xeon).", "r²SCAN+rVV10 single point in our DFT code, with a search for lower electronic states, 10 runs (75 to 90 atoms): 805 to 1,931 s each on 16 vCPUs (AMD EPYC, Intel Xeon).", "rev-vdW-DF2 single point in our DFT code, with a search for lower electronic states, 4 runs (75 to 90 atoms): 453 to 625 s each on 16 vCPUs (AMD EPYC, Intel Xeon).", "RPBE single point in our DFT code, with a search for lower electronic states, 4 runs (75 to 90 atoms): 317 to 538 s each on 16 vCPUs (AMD EPYC, Intel Xeon).", "search for low forms with the learned potential PET-MAD and D3(BJ), 3 runs (75 to 90 atoms): 956 to 1,142 s each on 16 vCPUs (AMD EPYC, Intel Xeon).", "anneals by molecular dynamics, and relaxations with a learned potential, and not DFT, 3 runs (75 to 90 atoms): 78 to 120 s each on one shared H100.", "search for a molecule's low forms with the learned potential OrbMol-v2, 4 runs (2 to 15 atoms): 9 to 66 s each on 8 vCPUs (AMD EPYC).", "r²SCAN+rVV10 relaxation of a molecule in our DFT code, with the learned potential OrbMol-v2 choosing the steps, 4 runs (2 to 15 atoms): 10 to 45 s each on 16 vCPUs (AMD EPYC).", "r²SCAN+rVV10 single point of a molecule in our DFT code, with a search for lower electronic states, 4 runs (2 to 15 atoms): 37 to 110 s each on 8 vCPUs (AMD EPYC).", "rev-vdW-DF2 single point of a molecule in our DFT code, with a search for lower electronic states, 4 runs (2 to 15 atoms): 16 to 88 s each on 8 vCPUs (AMD EPYC).", "RPBE single point of a molecule in our DFT code, with a search for lower electronic states, 4 runs (2 to 15 atoms): 8 to 36 s each on 8 vCPUs (AMD EPYC).", "r²SCAN+rVV10 single point of the bulk crystal in our DFT code, with a search for lower electronic states (1 atoms): 5 s on 16 vCPUs (AMD EPYC).", "rev-vdW-DF2 single point of the bulk crystal in our DFT code, with a search for lower electronic states (1 atoms): 6 s on 16 vCPUs (AMD EPYC).", "RPBE single point of the bulk crystal in our DFT code, with a search for lower electronic states (1 atoms): 5 s on 16 vCPUs (AMD EPYC)."]}